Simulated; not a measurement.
{"series": "on Si(100)-(2×1), with one H on each dimer atom: a precursor of Si binds at Si–H and loses Cl as HCl", "what_changes": "the rest of the precursor", "about": "These values are gathered from the members' own records, and the series may have further members that aren't given here. A pair of members is compared in the methods that have both. The methods disagree on it if two put it in opposite orders, each by more than any stated margin, and it's otherwise too close to tell if one is within that margin. Signs are counted likewise. A percentage is null where the mean size is within the margin. Agreement between methods doesn't show that they're right.", "quantities": [{"quantity": "the barrier from the lowest earlier minimum on the surface to the saddle, in eV", "methods_and_checks": ["Plane-wave PAW DFT on slabs in VASP 6.6.1, with no zero-point terms. A learned potential proposed the structures, r²SCAN+rVV10 converged them, and any other method is a single point on those. This sort of step hasn't been checked against measurements. Where 17 of our saddles' energies from the gas were set against experiments, mostly for small molecules on silicon and metals, r²SCAN+rVV10 was off by 0.38 eV on average (70% of their mean size), and too low in 16. On the same structures the error was 0.30 eV (55%) in rev-vdW-DF2, 0.28 eV (51%) in RPBE. These checks, and any counts of repeated searches, are from calculations in our DFT code, another code. On our DFT code's structures for 81 cases, VASP's barriers and energies differed from that code's by a mean 0.016 eV in r²SCAN+rVV10 (1.4% of their mean size), by 0.009 eV or less in HSE06-D3(BJ) and RPBE (under 1%), and by 0.031 eV in rev-vdW-DF2 (3%). In the 38 quickest of 64 cases that were repeated whole, r²SCAN+rVV10's values differed by a median 0.013 eV (1%). But three of those searches ended with another path or site, and had values up to fourfold, or 1.5 eV, apart. RPBE has no dispersion term, so can put a state that dispersion binds, as it does a large adsorbed molecule, far too high. The methods' agreement is therefore also counted without it. A value “on a cluster” is a hybrid's on the slab, corrected to the named method on a cluster that is cut from it, and so isn't independent of that hybrid's."], "members": [{"member": "SiMeCl₃", "r²SCAN+rVV10": 1.94, "CCSD(T) on a cluster": 2.21, "HSE06-D3(BJ)": 1.91, "rev-vdW-DF2": 1.74, "RPBE": 2.34, "ωB97M-V on a cluster": 2.17}, {"member": "SiMe₂Cl₂", "r²SCAN+rVV10": 1.81, "CCSD(T) on a cluster": 2.08, "HSE06-D3(BJ)": 1.78, "rev-vdW-DF2": 1.63, "RPBE": 2.37, "ωB97M-V on a cluster": 2.04}], "agreement": {"margin": 0.03, "all methods but CCSD(T) on a cluster and RPBE and ωB97M-V on a cluster": {"on_each_member's_sign": {"agree": 2, "disagree": 0}, "on_each_pair's_order": {"agree": 1, "disagree": 0}}, "all methods": {"on_each_member's_sign": {"agree": 2, "disagree": 0}, "on_each_pair's_order": {"agree": 0, "disagree": 0, "too_close_to_tell": 1}}, "HSE06-D3(BJ) against r²SCAN+rVV10": {"on_each_member's_sign": {"agree": 2, "disagree": 0}, "on_each_pair's_order": {"agree": 1, "disagree": 0}, "mean_difference": -0.03, "mean_absolute_difference_as_percent_of_the_mean_size": 1.6, "mean_absolute_difference_in_changes_between_members_as_percent_of_their_mean_size": 0.0}, "rev-vdW-DF2 against r²SCAN+rVV10": {"on_each_member's_sign": {"agree": 2, "disagree": 0}, "on_each_pair's_order": {"agree": 1, "disagree": 0}, "mean_difference": -0.19, "mean_absolute_difference_as_percent_of_the_mean_size": 10.1, "mean_absolute_difference_in_changes_between_members_as_percent_of_their_mean_size": 15.4}, "CCSD(T) on a cluster against r²SCAN+rVV10": {"on_each_member's_sign": {"agree": 2, "disagree": 0}, "on_each_pair's_order": {"agree": 1, "disagree": 0}, "mean_difference": 0.27, "mean_absolute_difference_as_percent_of_the_mean_size": 14.4, "mean_absolute_difference_in_changes_between_members_as_percent_of_their_mean_size": 0.0}, "RPBE against r²SCAN+rVV10": {"on_each_member's_sign": {"agree": 2, "disagree": 0}, "on_each_pair's_order": {"agree": 0, "disagree": 0, "too_close_to_tell": 1}, "mean_difference": 0.48, "mean_absolute_difference_as_percent_of_the_mean_size": 25.6, "mean_absolute_difference_in_changes_between_members_as_percent_of_their_mean_size": 123.1}, "ωB97M-V on a cluster against r²SCAN+rVV10": {"on_each_member's_sign": {"agree": 2, "disagree": 0}, "on_each_pair's_order": {"agree": 1, "disagree": 0}, "mean_difference": 0.23, "mean_absolute_difference_as_percent_of_the_mean_size": 12.3, "mean_absolute_difference_in_changes_between_members_as_percent_of_their_mean_size": 0.0}}}, {"quantity": "the largest rise on the whole way from the reactants to the products, any desorption included, in eV", "methods_and_checks": ["Plane-wave PAW DFT on slabs in VASP 6.6.1, with no zero-point terms. A learned potential proposed the structures, r²SCAN+rVV10 converged them, and any other method is a single point on those. This sort of step hasn't been checked against measurements. Where 17 of our saddles' energies from the gas were set against experiments, mostly for small molecules on silicon and metals, r²SCAN+rVV10 was off by 0.38 eV on average (70% of their mean size), and too low in 16. On the same structures the error was 0.30 eV (55%) in rev-vdW-DF2, 0.28 eV (51%) in RPBE. These checks, and any counts of repeated searches, are from calculations in our DFT code, another code. On our DFT code's structures for 81 cases, VASP's barriers and energies differed from that code's by a mean 0.016 eV in r²SCAN+rVV10 (1.4% of their mean size), by 0.009 eV or less in HSE06-D3(BJ) and RPBE (under 1%), and by 0.031 eV in rev-vdW-DF2 (3%). In the 38 quickest of 64 cases that were repeated whole, r²SCAN+rVV10's values differed by a median 0.013 eV (1%). But three of those searches ended with another path or site, and had values up to fourfold, or 1.5 eV, apart. RPBE has no dispersion term, so can put a state that dispersion binds, as it does a large adsorbed molecule, far too high. The methods' agreement is therefore also counted without it. A value “on a cluster” is a hybrid's on the slab, corrected to the named method on a cluster that is cut from it, and so isn't independent of that hybrid's."], "members": [{"member": "SiMeCl₃", "r²SCAN+rVV10": 1.94, "CCSD(T) on a cluster": 2.21, "HSE06-D3(BJ)": 1.91, "rev-vdW-DF2": 1.74, "RPBE": 2.68, "ωB97M-V on a cluster": 2.17}, {"member": "SiMe₂Cl₂", "r²SCAN+rVV10": 1.81, "CCSD(T) on a cluster": 2.08, "HSE06-D3(BJ)": 1.78, "rev-vdW-DF2": 1.63, "RPBE": 2.57, "ωB97M-V on a cluster": 2.04}], "agreement": {"margin": 0.03, "all methods but CCSD(T) on a cluster and RPBE and ωB97M-V on a cluster": {"on_each_member's_sign": {"agree": 2, "disagree": 0}, "on_each_pair's_order": {"agree": 1, "disagree": 0}}, "all methods": {"on_each_member's_sign": {"agree": 2, "disagree": 0}, "on_each_pair's_order": {"agree": 1, "disagree": 0}}, "HSE06-D3(BJ) against r²SCAN+rVV10": {"on_each_member's_sign": {"agree": 2, "disagree": 0}, "on_each_pair's_order": {"agree": 1, "disagree": 0}, "mean_difference": -0.03, "mean_absolute_difference_as_percent_of_the_mean_size": 1.6, "mean_absolute_difference_in_changes_between_members_as_percent_of_their_mean_size": 0.0}, "rev-vdW-DF2 against r²SCAN+rVV10": {"on_each_member's_sign": {"agree": 2, "disagree": 0}, "on_each_pair's_order": {"agree": 1, "disagree": 0}, "mean_difference": -0.19, "mean_absolute_difference_as_percent_of_the_mean_size": 10.1, "mean_absolute_difference_in_changes_between_members_as_percent_of_their_mean_size": 15.4}, "CCSD(T) on a cluster against r²SCAN+rVV10": {"on_each_member's_sign": {"agree": 2, "disagree": 0}, "on_each_pair's_order": {"agree": 1, "disagree": 0}, "mean_difference": 0.27, "mean_absolute_difference_as_percent_of_the_mean_size": 14.4, "mean_absolute_difference_in_changes_between_members_as_percent_of_their_mean_size": 0.0}, "RPBE against r²SCAN+rVV10": {"on_each_member's_sign": {"agree": 2, "disagree": 0}, "on_each_pair's_order": {"agree": 1, "disagree": 0}, "mean_difference": 0.75, "mean_absolute_difference_as_percent_of_the_mean_size": 40.0, "mean_absolute_difference_in_changes_between_members_as_percent_of_their_mean_size": 15.4}, "ωB97M-V on a cluster against r²SCAN+rVV10": {"on_each_member's_sign": {"agree": 2, "disagree": 0}, "on_each_pair's_order": {"agree": 1, "disagree": 0}, "mean_difference": 0.23, "mean_absolute_difference_as_percent_of_the_mean_size": 12.3, "mean_absolute_difference_in_changes_between_members_as_percent_of_their_mean_size": 0.0}}}, {"quantity": "the saddle's energy from the gas, in eV", "methods_and_checks": ["Plane-wave PAW DFT on slabs in VASP 6.6.1, with no zero-point terms. A learned potential proposed the structures, r²SCAN+rVV10 converged them, and any other method is a single point on those. This sort of step hasn't been checked against measurements. Where 17 of our saddles' energies from the gas were set against experiments, mostly for small molecules on silicon and metals, r²SCAN+rVV10 was off by 0.38 eV on average (70% of their mean size), and too low in 16. On the same structures the error was 0.30 eV (55%) in rev-vdW-DF2, 0.28 eV (51%) in RPBE. These checks, and any counts of repeated searches, are from calculations in our DFT code, another code. On our DFT code's structures for 81 cases, VASP's barriers and energies differed from that code's by a mean 0.016 eV in r²SCAN+rVV10 (1.4% of their mean size), by 0.009 eV or less in HSE06-D3(BJ) and RPBE (under 1%), and by 0.031 eV in rev-vdW-DF2 (3%). In the 38 quickest of 64 cases that were repeated whole, r²SCAN+rVV10's values differed by a median 0.013 eV (1%). But three of those searches ended with another path or site, and had values up to fourfold, or 1.5 eV, apart. RPBE has no dispersion term, so can put a state that dispersion binds, as it does a large adsorbed molecule, far too high. The methods' agreement is therefore also counted without it. A value “on a cluster” is a hybrid's on the slab, corrected to the named method on a cluster that is cut from it, and so isn't independent of that hybrid's."], "members": [{"member": "SiMeCl₃", "r²SCAN+rVV10": 1.61, "CCSD(T) on a cluster": 1.79, "HSE06-D3(BJ)": 1.45, "rev-vdW-DF2": 1.39, "RPBE": 2.68, "ωB97M-V on a cluster": 1.73}, {"member": "SiMe₂Cl₂", "r²SCAN+rVV10": 1.5, "CCSD(T) on a cluster": 1.69, "HSE06-D3(BJ)": 1.35, "rev-vdW-DF2": 1.3, "RPBE": 2.57, "ωB97M-V on a cluster": 1.64}], "agreement": {"margin": 0.03, "all methods but CCSD(T) on a cluster and RPBE and ωB97M-V on a cluster": {"on_each_member's_sign": {"agree": 2, "disagree": 0}, "on_each_pair's_order": {"agree": 1, "disagree": 0}}, "all methods": {"on_each_member's_sign": {"agree": 2, "disagree": 0}, "on_each_pair's_order": {"agree": 1, "disagree": 0}}, "HSE06-D3(BJ) against r²SCAN+rVV10": {"on_each_member's_sign": {"agree": 2, "disagree": 0}, "on_each_pair's_order": {"agree": 1, "disagree": 0}, "mean_difference": -0.155, "mean_absolute_difference_as_percent_of_the_mean_size": 10.0, "mean_absolute_difference_in_changes_between_members_as_percent_of_their_mean_size": 9.1}, "rev-vdW-DF2 against r²SCAN+rVV10": {"on_each_member's_sign": {"agree": 2, "disagree": 0}, "on_each_pair's_order": {"agree": 1, "disagree": 0}, "mean_difference": -0.21, "mean_absolute_difference_as_percent_of_the_mean_size": 13.5, "mean_absolute_difference_in_changes_between_members_as_percent_of_their_mean_size": 18.2}, "CCSD(T) on a cluster against r²SCAN+rVV10": {"on_each_member's_sign": {"agree": 2, "disagree": 0}, "on_each_pair's_order": {"agree": 1, "disagree": 0}, "mean_difference": 0.185, "mean_absolute_difference_as_percent_of_the_mean_size": 11.9, "mean_absolute_difference_in_changes_between_members_as_percent_of_their_mean_size": 9.1}, "RPBE against r²SCAN+rVV10": {"on_each_member's_sign": {"agree": 2, "disagree": 0}, "on_each_pair's_order": {"agree": 1, "disagree": 0}, "mean_difference": 1.07, "mean_absolute_difference_as_percent_of_the_mean_size": 68.8, "mean_absolute_difference_in_changes_between_members_as_percent_of_their_mean_size": 0.0}, "ωB97M-V on a cluster against r²SCAN+rVV10": {"on_each_member's_sign": {"agree": 2, "disagree": 0}, "on_each_pair's_order": {"agree": 1, "disagree": 0}, "mean_difference": 0.13, "mean_absolute_difference_as_percent_of_the_mean_size": 8.4, "mean_absolute_difference_in_changes_between_members_as_percent_of_their_mean_size": 18.2}}}, {"quantity": "the adsorption energy, in eV", "methods_and_checks": ["Plane-wave PAW DFT on slabs in VASP 6.6.1, with no zero-point terms. A learned potential proposed the structures, r²SCAN+rVV10 converged them, and any other method is a single point on those. This sort of step hasn't been checked against measurements. Where 17 of our saddles' energies from the gas were set against experiments, mostly for small molecules on silicon and metals, r²SCAN+rVV10 was off by 0.38 eV on average (70% of their mean size), and too low in 16. On the same structures the error was 0.30 eV (55%) in rev-vdW-DF2, 0.28 eV (51%) in RPBE. These checks, and any counts of repeated searches, are from calculations in our DFT code, another code. On our DFT code's structures for 81 cases, VASP's barriers and energies differed from that code's by a mean 0.016 eV in r²SCAN+rVV10 (1.4% of their mean size), by 0.009 eV or less in HSE06-D3(BJ) and RPBE (under 1%), and by 0.031 eV in rev-vdW-DF2 (3%). In the 38 quickest of 64 cases that were repeated whole, r²SCAN+rVV10's values differed by a median 0.013 eV (1%). But three of those searches ended with another path or site, and had values up to fourfold, or 1.5 eV, apart. RPBE has no dispersion term, so can put a state that dispersion binds, as it does a large adsorbed molecule, far too high. The methods' agreement is therefore also counted without it. A value “on a cluster” is a hybrid's on the slab, corrected to the named method on a cluster that is cut from it, and so isn't independent of that hybrid's."], "members": [{"member": "SiMeCl₃", "r²SCAN+rVV10": -0.32, "CCSD(T) on a cluster": -0.42, "HSE06-D3(BJ)": -0.46, "rev-vdW-DF2": -0.35, "RPBE": 0.34, "ωB97M-V on a cluster": -0.44}, {"member": "SiMe₂Cl₂", "r²SCAN+rVV10": -0.31, "CCSD(T) on a cluster": -0.39, "HSE06-D3(BJ)": -0.43, "rev-vdW-DF2": -0.34, "RPBE": 0.2, "ωB97M-V on a cluster": -0.4}], "agreement": {"margin": 0.03, "all methods but CCSD(T) on a cluster and RPBE and ωB97M-V on a cluster": {"on_each_member's_sign": {"agree": 2, "disagree": 0}, "on_each_pair's_order": {"agree": 0, "disagree": 0, "too_close_to_tell": 1}}, "all methods": {"on_each_member's_sign": {"agree": 0, "disagree": 2}, "on_each_pair's_order": {"agree": 0, "disagree": 1}}, "HSE06-D3(BJ) against r²SCAN+rVV10": {"on_each_member's_sign": {"agree": 2, "disagree": 0}, "on_each_pair's_order": {"agree": 0, "disagree": 0, "too_close_to_tell": 1}, "mean_difference": -0.13, "mean_absolute_difference_as_percent_of_the_mean_size": 41.3, "mean_absolute_difference_in_changes_between_members_as_percent_of_their_mean_size": null}, "rev-vdW-DF2 against r²SCAN+rVV10": {"on_each_member's_sign": {"agree": 2, "disagree": 0}, "on_each_pair's_order": {"agree": 0, "disagree": 0, "too_close_to_tell": 1}, "mean_difference": -0.03, "mean_absolute_difference_as_percent_of_the_mean_size": 9.5, "mean_absolute_difference_in_changes_between_members_as_percent_of_their_mean_size": null}, "CCSD(T) on a cluster against r²SCAN+rVV10": {"on_each_member's_sign": {"agree": 2, "disagree": 0}, "on_each_pair's_order": {"agree": 0, "disagree": 0, "too_close_to_tell": 1}, "mean_difference": -0.09, "mean_absolute_difference_as_percent_of_the_mean_size": 28.6, "mean_absolute_difference_in_changes_between_members_as_percent_of_their_mean_size": null}, "RPBE against r²SCAN+rVV10": {"on_each_member's_sign": {"agree": 0, "disagree": 2}, "on_each_pair's_order": {"agree": 0, "disagree": 0, "too_close_to_tell": 1}, "mean_difference": 0.585, "mean_absolute_difference_as_percent_of_the_mean_size": 185.7, "mean_absolute_difference_in_changes_between_members_as_percent_of_their_mean_size": null}, "ωB97M-V on a cluster against r²SCAN+rVV10": {"on_each_member's_sign": {"agree": 2, "disagree": 0}, "on_each_pair's_order": {"agree": 0, "disagree": 0, "too_close_to_tell": 1}, "mean_difference": -0.105, "mean_absolute_difference_as_percent_of_the_mean_size": 33.3, "mean_absolute_difference_in_changes_between_members_as_percent_of_their_mean_size": null}}}, {"quantity": "the reaction energy, in eV", "methods_and_checks": ["Plane-wave PAW DFT on slabs in VASP 6.6.1, with no zero-point terms. A learned potential proposed the structures, r²SCAN+rVV10 converged them, and any other method is a single point on those. This sort of step hasn't been checked against measurements. Where 17 of our saddles' energies from the gas were set against experiments, mostly for small molecules on silicon and metals, r²SCAN+rVV10 was off by 0.38 eV on average (70% of their mean size), and too low in 16. On the same structures the error was 0.30 eV (55%) in rev-vdW-DF2, 0.28 eV (51%) in RPBE. These checks, and any counts of repeated searches, are from calculations in our DFT code, another code. On our DFT code's structures for 81 cases, VASP's barriers and energies differed from that code's by a mean 0.016 eV in r²SCAN+rVV10 (1.4% of their mean size), by 0.009 eV or less in HSE06-D3(BJ) and RPBE (under 1%), and by 0.031 eV in rev-vdW-DF2 (3%). In the 38 quickest of 64 cases that were repeated whole, r²SCAN+rVV10's values differed by a median 0.013 eV (1%). But three of those searches ended with another path or site, and had values up to fourfold, or 1.5 eV, apart. RPBE has no dispersion term, so can put a state that dispersion binds, as it does a large adsorbed molecule, far too high. The methods' agreement is therefore also counted without it. A value “on a cluster” is a hybrid's on the slab, corrected to the named method on a cluster that is cut from it, and so isn't independent of that hybrid's."], "members": [{"member": "SiMeCl₃", "r²SCAN+rVV10": 0.57, "CCSD(T) on a cluster": 0.43, "HSE06-D3(BJ)": 0.29, "rev-vdW-DF2": 0.43, "RPBE": 0.99, "ωB97M-V on a cluster": 0.48}, {"member": "SiMe₂Cl₂", "r²SCAN+rVV10": 0.71, "CCSD(T) on a cluster": 0.58, "HSE06-D3(BJ)": 0.46, "rev-vdW-DF2": 0.58, "RPBE": 1.09, "ωB97M-V on a cluster": 0.64}], "agreement": {"margin": 0.03, "all methods but CCSD(T) on a cluster and RPBE and ωB97M-V on a cluster": {"on_each_member's_sign": {"agree": 2, "disagree": 0}, "on_each_pair's_order": {"agree": 1, "disagree": 0}}, "all methods": {"on_each_member's_sign": {"agree": 2, "disagree": 0}, "on_each_pair's_order": {"agree": 1, "disagree": 0}}, "HSE06-D3(BJ) against r²SCAN+rVV10": {"on_each_member's_sign": {"agree": 2, "disagree": 0}, "on_each_pair's_order": {"agree": 1, "disagree": 0}, "mean_difference": -0.265, "mean_absolute_difference_as_percent_of_the_mean_size": 41.4, "mean_absolute_difference_in_changes_between_members_as_percent_of_their_mean_size": 21.4}, "rev-vdW-DF2 against r²SCAN+rVV10": {"on_each_member's_sign": {"agree": 2, "disagree": 0}, "on_each_pair's_order": {"agree": 1, "disagree": 0}, "mean_difference": -0.135, "mean_absolute_difference_as_percent_of_the_mean_size": 21.1, "mean_absolute_difference_in_changes_between_members_as_percent_of_their_mean_size": 7.1}, "CCSD(T) on a cluster against r²SCAN+rVV10": {"on_each_member's_sign": {"agree": 2, "disagree": 0}, "on_each_pair's_order": {"agree": 1, "disagree": 0}, "mean_difference": -0.135, "mean_absolute_difference_as_percent_of_the_mean_size": 21.1, "mean_absolute_difference_in_changes_between_members_as_percent_of_their_mean_size": 7.1}, "RPBE against r²SCAN+rVV10": {"on_each_member's_sign": {"agree": 2, "disagree": 0}, "on_each_pair's_order": {"agree": 1, "disagree": 0}, "mean_difference": 0.4, "mean_absolute_difference_as_percent_of_the_mean_size": 62.5, "mean_absolute_difference_in_changes_between_members_as_percent_of_their_mean_size": 28.6}, "ωB97M-V on a cluster against r²SCAN+rVV10": {"on_each_member's_sign": {"agree": 2, "disagree": 0}, "on_each_pair's_order": {"agree": 1, "disagree": 0}, "mean_difference": -0.08, "mean_absolute_difference_as_percent_of_the_mean_size": 12.5, "mean_absolute_difference_in_changes_between_members_as_percent_of_their_mean_size": 14.3}}}]}